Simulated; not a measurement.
{"material": "Hf on Cd₂SeTe(110)", "family": "semiconductors under one contact", "design": {"semiconductor": "Cd2SeTe", "face": "(110)", "contact": "Hf"}, "name": "Hf on Cd₂SeTe(110)", "semiconductor": "Cd2SeTe", "semiconductor_face": "(110)", "contact": "Hf", "contact_structure": "hcp", "contact_space_group": "P6_3/mmc", "spin": "none, so any magnetic order is left out", "terminating_element": null, "segregated_element": null, "method": "Periodic cells of alternating semiconductor and contact, each with two interfaces and its own orientation of the contact, which takes the strain. The learned potential PET-MAD chose each cell's endings and arrangement. Our DFT code then relaxed all but the semiconductor's middle in r²SCAN (PAW, 480 eV). A barrier joins r²SCAN's Fermi level to the bulk's HSE06 band edges through the electrostatic potential in that middle, with spin–orbit coupling in the valence edge. It and the interface energy are means of the cell's two interfaces. The interface energy is against the bulk semiconductor and the strained contact, whose strain energy is the learned potential's, at the chemical potentials given, which are in the middle of any range that is left free, and against the pure element for any added atoms. That with no reservoir has each cell at the potentials that favour it least, of those that the two crystals allow with the difference between the two mixed elements held as given. A relaxation has settled once its forces are under 0.12 eV/Å and the next step promises under 0.03 eV, or once they are under 0.35 eV/Å and two steps have gained under 0.03 eV.", "check_against_measurements": {"summary": "The calculated electron barriers were compared with 84 published values, for cleanly laid metals and a few silicides on 16 semiconductors, and their difference between two semiconductors under one contact was 0.42 eV off (root mean square), or 0.38 eV without two partly finished cases. Diamond, SiC, GaN and ZnO were then set aside, as their barriers had been 0.6 to 1.2 eV off in separate checks of changing the contact, and on the other eleven it was 0.30 eV off, against 0.58 eV for predicting none, with barriers that were 0.16 eV too low on average, and nearly 0.4 eV on ZnS, ZnTe and CdTe. The difference between two contacts on one III–V crystal was worse than predicting none, and so was that between two nitrides or other such compounds on Si or Ge. On Ge, counting a later comparison, six of the seven contacts that were calculated under 0.35 eV measure 0.49 to 0.60. The ordered alloys, InAs, GaSb, AlSb, AlP, BP, BAs, BeTe, CdSe, the polar faces of CdS, compound contacts on any of these but Si and Ge, hole barriers, interface energies and the effect of changing the face are unchecked.", "properties": {"electron barrier": {"bar": "missed, with an error in a change of 0.42 eV, against a bar of 0.40 and 1.50 for predicting no change, once two partly finished cases are counted", "least_change_taken_as_resolved": "0.45 eV"}}, "failed": {"a barrier's change between two contacts on one III–V crystal": "an error in a change of 0.22 eV, against a bar of 0.40 and 0.17 for predicting no change", "a barrier's change between two nitrides or other such compounds on Si or Ge": "an error in a change of 0.36 eV, against a bar of 0.40 and 0.26 for predicting no change"}}, "notes": ["every interface is clean and at 0 K; the search lets the outer 3 to 4 Å of each crystal mix, which for a reactive metal can take up most or all of the contact, as that may be only 11 Å thick", "the search is short and can miss the lowest arrangement, and the barriers have no image lowering or band bending", "the k-mesh is shifted to leave out the zone's centre, so states at a band's very edge aren't sampled; a negative barrier means that the Fermi level lies in the band, and its size is rough", "VASP supplied the band edges' small steps from the k-mesh to the true extrema, and the spin–orbit shift", "the two mixed elements' chemical potentials differ as the energies of formation of CdSe and CdTe do, or as nearly as the contact allows", "Cd₂SeTe is an ordered crystal, which stands for the alloy with equal parts", "a parent compound's calculated gap is 0.2 to 0.4 eV too narrow, so this crystal's is probably narrower than the real alloy's"], "caution": "Some of these results are doubtful; see the notes after them.", "electron_barrier_eV": -0.27, "hole_barrier_eV": 1.37, "hse06_band_gap_eV": 1.1, "interface_energy_J_per_m2": -0.02, "interface_energy_with_no_reservoir_J_per_m2": 0.22, "values_are": "means over the cells", "cells_without_a_result": 0, "barrier_standard_error_eV": 0.11, "barrier_standard_error_is": "from the difference between a cell's two interfaces", "chemical_potentials_against_the_elements_eV": {"Cd": -0.55, "Se": -0.95, "Te": -0.55, "Hf": 0.0}, "cells": [{"contact_face": "(10-11)", "contact_strains_percent": [3.6, -0.5], "area_angstrom2": 113.9, "formula": "Cd40Hf69Se25Te23", "electron_barrier_eV": -0.41, "hole_barrier_eV": 1.5, "interface_energy_J_per_m2": -0.06, "rough_electron_barriers_at_the_semiconductors_upper_and_lower_faces_from_the_field_in_its_middle_eV": [-0.76, -0.06], "k_mesh": [4, 2, 1], "largest_force_eV_per_angstrom": 0.11, "relaxation_settled": true, "thickest_mixed_layer_angstrom": 1.1, "contact_atoms": 69, "contact_atoms_over_3.6_angstrom_from_the_semiconductors": 38, "structure_from_the_learned_potential": {"lattice_angstrom": [[4.501, 6.324, 0.0], [-13.502, 6.324, 0.0], [-1.055, -0.1, 38.0]], "species": ["Hf", "Hf", "Hf", "Hf", "Hf", "Hf", "Hf", "Hf", "Hf", "Hf", "Hf", "Hf", "Se", "Hf", "Hf", "Hf", "Hf", "Hf", "Hf", "Hf", "Hf", "Hf", "Hf", "Se", "Se", "Se", "Se", "Te", "Te", "Cd", "Te", "Cd", "Te", "Cd", "Cd", "Se", "Cd", "Se", "Cd", "Se", "Cd", "Se", "Cd", "Cd", "Te", "Cd", "Te", "Cd", "Te", "Cd", "Te", "Se", "Cd", "Se", "Cd", "Se", "Cd", "Se", "Cd", "Cd", "Te", "Cd", "Te", "Cd", "Te", "Cd", "Te", "Se", "Cd", "Se", "Cd", "Se", "Cd", "Se", "Cd", "Cd", "Te", "Cd", "Te", "Cd", "Te", "Cd", "Te", "Se", "Cd", "Se", "Cd", "Se", "Cd", "Se", "Cd", "Cd", "Cd", "Cd", "Cd", "Te", "Te", "Te", "Te", "Te", "Cd", "Cd", "Cd", "Cd", "Te", "Se", "Se", "Se", "Se", "Hf", "Hf", "Hf", "Hf", "Hf", "Hf", "Hf", "Hf", "Te", "Hf", "Hf", "Hf", "Hf", "Hf", "Hf", "Hf", "Hf", "Hf", "Hf", "Hf", "Hf", "Hf", "Hf", "Hf", "Hf", "Hf", "Hf", "Hf", "Hf", "Hf", "Hf", "Hf", "Hf", "Hf", "Hf", "Hf", "Hf", "Hf", "Hf", "Hf", "Hf", "Hf", "Hf", "Hf", "Hf", "Hf", "Hf", "Hf"], "cartesian_positions_angstrom": [[1.935, 5.36, -14.637], [-10.14, 5.45, -14.445], [-4.725, 8.67, -14.303], [-10.606, 8.563, -14.314], [-3.985, 5.514, -14.262], [-3.234, 2.269, -14.215], [-7.058, 4.606, -14.163], [-7.675, 7.782, -14.0], [-1.796, 7.762, -13.88], [-1.021, 4.623, -13.835], [-8.696, 10.92, -13.848], [-0.072, 1.645, -13.882], [2.425, 6.698, -12.477], [1.565, 3.67, -12.121], [-5.088, 3.713, -11.997], [-6.304, 9.921, -11.982], [-5.744, 6.834, -11.886], [-8.628, 5.575, -11.941], [-11.506, 6.751, -11.739], [-2.819, 5.962, -11.459], [-3.455, 8.898, -11.408], [-9.018, 8.489, -11.416], [-1.661, 2.706, -11.38], [-8.695, 11.084, -11.144], [-0.356, 5.04, -11.044], [-6.812, 4.823, -10.181], [-3.508, 3.834, -9.935], [-11.232, 8.839, -9.58], [-6.783, 8.426, -9.431], [-9.961, 5.336, -9.333], [-2.072, 7.739, -8.993], [-4.648, 6.353, -8.91], [-1.582, 1.296, -8.81], [-12.664, 6.13, -8.666], [0.432, 6.388, -8.647], [-8.978, 4.822, -6.837], [-6.605, 9.566, -6.688], [-4.544, 4.798, -6.733], [-6.787, 3.301, -6.748], [-8.896, 10.936, -6.625], [2.28, 3.28, -6.718], [0.007, 4.693, -6.694], [-2.3, 3.252, -6.8], [-9.002, 6.213, -4.5], [-6.751, 7.905, -4.5], [-4.501, 6.213, -4.5], [-2.25, 7.905, -4.5], [-9.002, 12.537, -4.5], [-11.252, 7.905, -4.5], [0.0, 6.213, -4.5], [-2.25, 1.58, -4.5], [-9.002, 4.744, -2.25], [-6.751, 9.598, -2.25], [-4.501, 4.744, -2.25], [-6.751, 3.273, -2.25], [-9.002, 11.068, -2.25], [2.25, 3.273, -2.25], [0.0, 4.744, -2.25], [-2.25, 3.273, -2.25], [-9.002, 6.213, 0.0], [-6.751, 7.905, 0.0], [-4.501, 6.213, 0.0], [-2.25, 7.905, 0.0], [-9.002, 12.537, 0.0], [-11.252, 7.905, 0.0], [0.0, 6.213, 0.0], [-2.25, 1.58, 0.0], [-9.002, 4.744, 2.25], [-6.751, 9.598, 2.25], [-4.501, 4.744, 2.25], [-6.751, 3.273, 2.25], [-9.002, 11.068, 2.25], [2.25, 3.273, 2.25], [0.0, 4.744, 2.25], [-2.25, 3.273, 2.25], [-9.002, 6.213, 4.5], [-6.751, 7.905, 4.5], [-4.501, 6.213, 4.5], [-2.25, 7.905, 4.5], [-9.002, 12.537, 4.5], [-11.252, 7.905, 4.5], [0.0, 6.213, 4.5], [-2.25, 1.58, 4.5], [-9.061, 4.657, 6.79], [-6.747, 9.424, 6.847], [-4.519, 4.674, 6.751], [-6.791, 3.232, 6.781], [-8.894, 11.037, 6.675], [2.291, 3.43, 6.576], [-0.0, 4.754, 6.74], [-2.239, 3.229, 6.799], [0.15, 0.392, 8.28], [-4.665, 6.534, 8.585], [0.232, 6.496, 8.672], [-9.202, 6.136, 8.966], [-11.147, 8.225, 8.92], [-2.208, 7.792, 9.107], [-6.981, 7.873, 9.221], [-2.055, 1.712, 9.241], [-10.472, 5.518, 11.672], [-11.186, 8.802, 11.677], [-2.041, 8.195, 11.884], [-8.16, 7.865, 11.997], [-0.776, 1.79, 12.012], [-6.923, 4.905, 12.126], [-4.924, 8.308, 12.249], [1.168, 5.469, 12.237], [-3.59, 2.757, 12.369], [-8.776, 11.061, 13.272], [-6.475, 9.847, 13.803], [-0.142, 7.023, 13.914], [-11.974, 6.922, 13.869], [0.796, 3.609, 14.083], [-5.871, 6.751, 14.132], [-5.165, 3.846, 14.155], [-8.889, 5.83, 14.285], [-3.488, 9.119, 14.384], [-2.933, 5.966, 14.56], [-9.763, 8.946, 14.434], [2.808, 5.954, 14.511], [-2.119, 2.734, 14.59], [-8.245, 11.169, 16.196], [-0.723, 4.922, 16.392], [-7.53, 8.027, 16.339], [-0.033, 1.653, 16.399], [-1.525, 8.121, 16.474], [-6.809, 4.919, 16.492], [-5.286, 10.235, 16.677], [-10.571, 7.053, 16.681], [1.325, 7.201, 16.761], [2.221, 3.966, 16.794], [-4.546, 7.139, 16.879], [-3.793, 4.047, 16.898], [-8.489, 6.068, 18.794], [-9.202, 9.211, 18.755], [3.538, 6.088, 18.767], [-1.692, 2.935, 18.791], [-2.439, 6.102, 18.904], [-3.22, 9.239, 18.838], [-7.015, 11.493, 19.137], [1.26, 2.001, 19.184], [0.52, 5.197, 19.265], [-0.223, 8.403, 19.257], [-5.478, 5.209, 19.282], [-6.247, 8.349, 19.198], [-10.124, 7.255, 21.17], [2.649, 4.077, 21.167], [1.887, 7.322, 21.246], [-3.383, 4.141, 21.278], [-4.138, 7.342, 21.261], [-4.899, 10.466, 21.149], [-13.194, 6.419, 21.614], [-0.406, 3.198, 21.576], [-1.161, 6.48, 21.674], [-6.379, 3.259, 21.69], [-7.136, 6.433, 21.602], [-7.929, 9.564, 21.611]]}, "structure_relaxed_in_r2scan": {"lattice_angstrom": [[4.501, 6.324, 0.0], [-13.502, 6.324, 0.0], [-1.045, -0.061, 37.964]], "species": ["Hf", "Hf", "Hf", "Hf", "Hf", "Hf", "Hf", "Hf", "Hf", "Hf", "Hf", "Hf", "Se", "Hf", "Hf", "Hf", "Hf", "Hf", "Hf", "Hf", "Hf", "Hf", "Hf", "Se", "Se", "Se", "Se", "Te", "Te", "Cd", "Te", "Cd", "Te", "Cd", "Cd", "Se", "Cd", "Se", "Cd", "Se", "Cd", "Se", "Cd", "Cd", "Te", "Cd", "Te", "Cd", "Te", "Cd", "Te", "Se", "Cd", "Se", "Cd", "Se", "Cd", "Se", "Cd", "Cd", "Te", "Cd", "Te", "Cd", "Te", "Cd", "Te", "Se", "Cd", "Se", "Cd", "Se", "Cd", "Se", "Cd", "Cd", "Te", "Cd", "Te", "Cd", "Te", "Cd", "Te", "Se", "Cd", "Se", "Cd", "Se", "Cd", "Se", "Cd", "Cd", "Cd", "Cd", "Cd", "Te", "Te", "Te", "Te", "Te", "Cd", "Cd", "Cd", "Cd", "Te", "Se", "Se", "Se", "Se", "Hf", "Hf", "Hf", "Hf", "Hf", "Hf", "Hf", "Hf", "Te", "Hf", "Hf", "Hf", "Hf", "Hf", "Hf", "Hf", "Hf", "Hf", "Hf", "Hf", "Hf", "Hf", "Hf", "Hf", "Hf", "Hf", "Hf", "Hf", "Hf", "Hf", "Hf", "Hf", "Hf", "Hf", "Hf", "Hf", "Hf", "Hf", "Hf", "Hf", "Hf", "Hf", "Hf", "Hf", "Hf", "Hf", "Hf", "Hf"], "cartesian_positions_angstrom": [[1.912, 5.336, -14.669], [-10.097, 5.438, -14.472], [-4.701, 8.676, -14.281], [-10.628, 8.53, -14.366], [-3.992, 5.554, -14.294], [-3.226, 2.31, -14.185], [-7.072, 4.631, -14.171], [-7.724, 7.749, -14.007], [-1.796, 7.801, -13.872], [-1.036, 4.655, -13.825], [-8.685, 10.877, -13.868], [-0.102, 1.666, -13.926], [2.439, 6.658, -12.516], [1.552, 3.606, -12.157], [-5.028, 3.711, -11.944], [-6.341, 9.928, -11.979], [-5.743, 6.815, -11.92], [-8.643, 5.552, -11.94], [-11.476, 6.806, -11.714], [-2.813, 5.953, -11.467], [-3.521, 8.867, -11.382], [-9.007, 8.505, -11.378], [-1.659, 2.652, -11.386], [-8.72, 11.121, -11.197], [-0.354, 4.995, -11.042], [-6.841, 4.791, -10.156], [-3.454, 3.847, -9.878], [-11.158, 8.927, -9.535], [-6.79, 8.413, -9.406], [-10.0, 5.369, -9.342], [-2.065, 7.723, -8.949], [-4.645, 6.372, -8.974], [-1.594, 1.246, -8.789], [-12.63, 6.145, -8.667], [0.407, 6.349, -8.663], [-8.964, 4.829, -6.807], [-6.591, 9.59, -6.711], [-4.54, 4.804, -6.711], [-6.768, 3.316, -6.788], [-8.893, 10.93, -6.579], [2.286, 3.295, -6.736], [-0.001, 4.68, -6.652], [-2.306, 3.26, -6.852], [-9.002, 6.213, -4.5], [-6.751, 7.905, -4.5], [-4.501, 6.213, -4.5], [-2.25, 7.905, -4.5], [-9.002, 12.537, -4.5], [-11.252, 7.905, -4.5], [0.0, 6.213, -4.5], [-2.25, 1.58, -4.5], [-9.002, 4.744, -2.25], [-6.751, 9.598, -2.25], [-4.501, 4.744, -2.25], [-6.751, 3.273, -2.25], [-9.002, 11.068, -2.25], [2.25, 3.273, -2.25], [0.0, 4.744, -2.25], [-2.25, 3.273, -2.25], [-9.002, 6.213, 0.0], [-6.751, 7.905, 0.0], [-4.501, 6.213, 0.0], [-2.25, 7.905, 0.0], [-9.002, 12.537, 0.0], [-11.252, 7.905, 0.0], [0.0, 6.213, 0.0], [-2.25, 1.58, 0.0], [-9.002, 4.744, 2.25], [-6.751, 9.598, 2.25], [-4.501, 4.744, 2.25], [-6.751, 3.273, 2.25], [-9.002, 11.068, 2.25], [2.25, 3.273, 2.25], [0.0, 4.744, 2.25], [-2.25, 3.273, 2.25], [-9.002, 6.213, 4.5], [-6.751, 7.905, 4.5], [-4.501, 6.213, 4.5], [-2.25, 7.905, 4.5], [-9.002, 12.537, 4.5], [-11.252, 7.905, 4.5], [0.0, 6.213, 4.5], [-2.25, 1.58, 4.5], [-9.052, 4.673, 6.777], [-6.728, 9.421, 6.876], [-4.516, 4.66, 6.716], [-6.802, 3.226, 6.82], [-8.896, 11.028, 6.654], [2.284, 3.422, 6.606], [-0.008, 4.755, 6.717], [-2.237, 3.223, 6.816], [0.146, 0.387, 8.268], [-4.653, 6.519, 8.559], [0.208, 6.489, 8.672], [-9.167, 6.12, 9.017], [-11.144, 8.212, 8.917], [-2.217, 7.796, 9.12], [-6.948, 7.877, 9.228], [-2.065, 1.701, 9.222], [-10.494, 5.495, 11.657], [-11.176, 8.835, 11.694], [-2.024, 8.159, 11.94], [-8.258, 7.841, 12.058], [-0.762, 1.883, 12.018], [-6.961, 4.861, 12.19], [-4.963, 8.248, 12.264], [1.228, 5.453, 12.207], [-3.572, 2.718, 12.354], [-8.812, 11.072, 13.269], [-6.528, 9.808, 13.778], [-0.168, 6.928, 13.93], [-11.996, 6.945, 13.865], [0.779, 3.608, 14.079], [-5.879, 6.677, 14.175], [-5.147, 3.757, 14.201], [-8.922, 5.797, 14.35], [-3.511, 9.138, 14.404], [-2.928, 5.923, 14.564], [-9.739, 8.933, 14.494], [2.821, 5.993, 14.585], [-2.143, 2.756, 14.618], [-8.234, 11.196, 16.18], [-0.687, 4.916, 16.4], [-7.518, 8.032, 16.35], [-0.015, 1.672, 16.394], [-1.525, 8.132, 16.474], [-6.822, 4.916, 16.522], [-5.276, 10.237, 16.733], [-10.554, 7.049, 16.701], [1.317, 7.241, 16.806], [2.23, 3.965, 16.811], [-4.529, 7.15, 16.898], [-3.792, 4.09, 16.919], [-8.499, 6.059, 18.796], [-9.192, 9.206, 18.709], [3.54, 6.09, 18.738], [-1.705, 2.938, 18.776], [-2.441, 6.107, 18.9], [-3.22, 9.248, 18.847], [-7.029, 11.506, 19.138], [1.259, 2.009, 19.17], [0.514, 5.221, 19.245], [-0.235, 8.438, 19.248], [-5.47, 5.239, 19.306], [-6.237, 8.354, 19.192], [-10.129, 7.26, 21.148], [2.647, 4.075, 21.112], [1.871, 7.337, 21.199], [-3.36, 4.157, 21.29], [-4.135, 7.36, 21.276], [-4.911, 10.478, 21.128], [-13.204, 6.437, 21.585], [-0.373, 3.207, 21.538], [-1.187, 6.538, 21.65], [-6.358, 3.322, 21.672], [-7.132, 6.483, 21.597], [-7.934, 9.578, 21.6]]}}, {"contact_face": "(10-10)", "contact_strains_percent": [5.9, -4.8], "area_angstrom2": 113.9, "formula": "Cd39Hf67Se25Te21", "electron_barrier_eV": -0.21, "hole_barrier_eV": 1.3, "interface_energy_J_per_m2": -0.11, "depth_of_the_deepest_atom_whose_bonding_differs_from_the_bulks_angstrom": 4.8, "k_mesh": [4, 2, 1], "largest_force_eV_per_angstrom": 0.096, "relaxation_settled": true, "thickest_mixed_layer_angstrom": 2.1, "contact_atoms": 67, "contact_atoms_over_3.6_angstrom_from_the_semiconductors": 35, "structure_from_the_learned_potential": {"lattice_angstrom": [[0.0, 6.324, 0.0], [-18.003, 0.0, 0.0], [4.699, -0.273, 35.956]], "species": ["Hf", "Hf", "Hf", "Hf", "Hf", "Hf", "Hf", "Hf", "Hf", "Hf", "Hf", "Hf", "Hf", "Hf", "Se", "Hf", "Hf", "Hf", "Hf", "Hf", "Hf", "Se", "Se", "Se", "Te", "Hf", "Se", "Cd", "Te", "Cd", "Cd", "Te", "Cd", "Te", "Se", "Cd", "Se", "Cd", "Se", "Cd", "Se", "Cd", "Cd", "Te", "Cd", "Te", "Cd", "Te", "Cd", "Te", "Se", "Cd", "Se", "Cd", "Se", "Cd", "Se", "Cd", "Cd", "Te", "Cd", "Te", "Cd", "Te", "Cd", "Te", "Se", "Cd", "Se", "Cd", "Se", "Cd", "Se", "Cd", "Cd", "Te", "Cd", "Te", "Cd", "Te", "Cd", "Te", "Se", "Cd", "Se", "Cd", "Se", "Cd", "Se", "Cd", "Te", "Cd", "Cd", "Te", "Cd", "Te", "Cd", "Te", "Cd", "Cd", "Se", "Se", "Se", "Hf", "Hf", "Hf", "Hf", "Te", "Se", "Cd", "Hf", "Hf", "Hf", "Hf", "Hf", "Hf", "Hf", "Hf", "Hf", "Hf", "Hf", "Hf", "Hf", "Hf", "Hf", "Hf", "Hf", "Hf", "Hf", "Hf", "Hf", "Hf", "Hf", "Hf", "Hf", "Hf", "Hf", "Hf", "Hf", "Hf", "Hf", "Hf", "Hf", "Hf", "Hf", "Hf", "Hf", "Hf", "Hf", "Hf", "Hf", "Hf"], "cartesian_positions_angstrom": [[-10.049, 2.437, -14.492], [-7.55, 4.338, -14.374], [-2.323, 1.612, -14.52], [-4.873, 6.169, -14.428], [-15.191, 5.362, -14.435], [-12.534, 0.7, -14.38], [-17.716, 3.283, -14.461], [-3.554, 3.864, -12.856], [-0.84, 5.814, -12.994], [-13.923, 2.932, -12.845], [-8.83, 0.216, -12.671], [-6.422, 1.939, -12.71], [-11.15, 4.794, -12.733], [-16.421, 1.177, -12.388], [-9.043, 3.036, -12.012], [-6.018, 5.165, -11.817], [-16.476, 4.335, -11.92], [-13.823, 6.097, -11.717], [-3.591, 0.712, -11.678], [-1.087, 2.515, -11.739], [-11.393, 1.568, -11.368], [-2.014, 4.876, -10.827], [-5.001, 2.973, -10.736], [-12.535, 3.935, -10.608], [-7.34, 0.543, -10.072], [-14.574, 2.412, -10.018], [-17.159, 2.642, -9.978], [-9.929, 5.532, -9.87], [-15.769, 5.926, -9.612], [-0.482, 6.033, -8.405], [-4.602, 5.797, -9.132], [-2.357, 1.6, -9.047], [-12.876, 0.508, -8.511], [-10.348, 1.878, -8.66], [-13.331, 4.877, -6.763], [-14.755, 2.409, -7.05], [-8.95, 5.041, -6.945], [-11.094, 3.549, -6.479], [-4.569, 4.72, -6.753], [-6.946, 3.54, -6.42], [0.072, 4.439, -6.517], [-2.296, 3.319, -6.682], [-13.502, 6.213, -4.5], [-15.753, 1.58, -4.5], [-9.002, 6.213, -4.5], [-11.252, 1.58, -4.5], [-4.501, 6.213, -4.5], [-6.751, 1.58, -4.5], [0.0, 6.213, -4.5], [-2.25, 1.58, -4.5], [-13.502, 4.744, -2.25], [-15.753, 3.273, -2.25], [-9.002, 4.744, -2.25], [-11.252, 3.273, -2.25], [-4.501, 4.744, -2.25], [-6.751, 3.273, -2.25], [0.0, 4.744, -2.25], [-2.25, 3.273, -2.25], [-13.502, 6.213, 0.0], [-15.753, 1.58, 0.0], [-9.002, 6.213, 0.0], [-11.252, 1.58, 0.0], [-4.501, 6.213, 0.0], [-6.751, 1.58, 0.0], [0.0, 6.213, 0.0], [-2.25, 1.58, 0.0], [-13.502, 4.744, 2.25], [-15.753, 3.273, 2.25], [-9.002, 4.744, 2.25], [-11.252, 3.273, 2.25], [-4.501, 4.744, 2.25], [-6.751, 3.273, 2.25], [0.0, 4.744, 2.25], [-2.25, 3.273, 2.25], [-13.502, 6.213, 4.5], [-15.753, 1.58, 4.5], [-9.002, 6.213, 4.5], [-11.252, 1.58, 4.5], [-4.501, 6.213, 4.5], [-6.751, 1.58, 4.5], [0.0, 6.213, 4.5], [-2.25, 1.58, 4.5], [-13.372, 4.86, 6.887], [-15.643, 3.521, 6.632], [-8.925, 4.546, 6.659], [-11.3, 3.241, 6.777], [-4.67, 4.758, 6.697], [-6.695, 3.024, 6.963], [-0.116, 4.585, 6.596], [-2.475, 3.304, 6.695], [-15.713, 1.211, 8.21], [-0.295, 0.196, 8.306], [-8.874, 6.195, 8.628], [-2.428, 1.783, 9.105], [-4.515, 5.976, 9.126], [-10.802, 1.789, 9.243], [-13.372, 6.07, 9.423], [-6.786, 1.498, 9.601], [-3.521, 4.067, 10.726], [-16.134, 1.522, 10.841], [-10.271, 5.027, 11.003], [-0.596, 5.827, 11.166], [-13.397, 3.175, 11.136], [-9.182, 2.636, 11.717], [-11.918, 0.898, 11.89], [-1.707, 1.876, 12.053], [-14.443, 5.464, 12.233], [-6.666, 4.397, 12.169], [-3.906, 0.438, 12.586], [-17.164, 3.653, 12.475], [-6.681, 1.246, 12.783], [-11.76, 4.088, 13.073], [-9.049, 5.98, 13.164], [-1.959, 4.849, 13.283], [-14.571, 2.154, 13.262], [-17.178, 0.363, 13.338], [-4.355, 2.97, 13.428], [-10.452, 1.868, 14.61], [-13.023, 0.021, 14.777], [-7.837, 3.517, 14.787], [-0.31, 2.734, 15.002], [-5.297, 5.578, 14.778], [-15.666, 4.555, 14.978], [-2.735, 0.988, 15.069], [-7.908, 0.443, 15.872], [-5.378, 2.217, 16.06], [-10.416, 4.966, 15.793], [-15.693, 1.338, 15.939], [-13.044, 3.162, 15.805], [-0.299, 5.783, 15.966], [-2.92, 4.035, 16.019], [-6.608, 4.542, 17.602], [-4.099, -0.007, 17.7], [-9.163, 2.72, 17.576], [-14.313, 5.424, 17.658], [-11.712, 0.923, 17.587], [-16.936, 3.603, 17.759], [-1.503, 1.8, 17.774], [-9.186, 5.846, 18.678], [-6.669, 1.339, 18.758], [-11.732, 4.049, 18.616], [-16.925, 0.446, 18.711], [-14.3, 2.267, 18.628], [-1.535, 4.934, 18.748], [-4.087, 3.122, 18.79], [-7.878, 3.656, 20.489], [-5.346, 5.399, 20.465], [-10.394, 1.844, 20.374], [-15.586, 4.484, 20.45], [-13.013, 0.007, 20.312], [-0.284, 2.678, 20.572], [-2.793, 0.817, 20.496]]}, "structure_relaxed_in_r2scan": {"lattice_angstrom": [[0.0, 6.324, 0.0], [-18.003, 0.0, 0.0], [4.645, -0.282, 36.003]], "species": ["Hf", "Hf", "Hf", "Hf", "Hf", "Hf", "Hf", "Hf", "Hf", "Hf", "Hf", "Hf", "Hf", "Hf", "Se", "Hf", "Hf", "Hf", "Hf", "Hf", "Hf", "Se", "Se", "Se", "Te", "Hf", "Se", "Cd", "Te", "Cd", "Cd", "Te", "Cd", "Te", "Se", "Cd", "Se", "Cd", "Se", "Cd", "Se", "Cd", "Cd", "Te", "Cd", "Te", "Cd", "Te", "Cd", "Te", "Se", "Cd", "Se", "Cd", "Se", "Cd", "Se", "Cd", "Cd", "Te", "Cd", "Te", "Cd", "Te", "Cd", "Te", "Se", "Cd", "Se", "Cd", "Se", "Cd", "Se", "Cd", "Cd", "Te", "Cd", "Te", "Cd", "Te", "Cd", "Te", "Se", "Cd", "Se", "Cd", "Se", "Cd", "Se", "Cd", "Te", "Cd", "Cd", "Te", "Cd", "Te", "Cd", "Te", "Cd", "Cd", "Se", "Se", "Se", "Hf", "Hf", "Hf", "Hf", "Te", "Se", "Cd", "Hf", "Hf", "Hf", "Hf", "Hf", "Hf", "Hf", "Hf", "Hf", "Hf", "Hf", "Hf", "Hf", "Hf", "Hf", "Hf", "Hf", "Hf", "Hf", "Hf", "Hf", "Hf", "Hf", "Hf", "Hf", "Hf", "Hf", "Hf", "Hf", "Hf", "Hf", "Hf", "Hf", "Hf", "Hf", "Hf", "Hf", "Hf", "Hf", "Hf", "Hf", "Hf"], "cartesian_positions_angstrom": [[-9.908, 2.475, -14.33], [-7.42, 4.42, -14.569], [-2.301, 1.589, -14.558], [-4.853, 6.165, -14.404], [-15.166, 5.386, -14.452], [-12.466, 0.72, -14.418], [-17.704, 3.241, -14.477], [-3.595, 3.836, -12.943], [-0.88, 5.757, -13.052], [-13.934, 2.874, -12.858], [-8.891, 0.1, -12.838], [-6.457, 1.917, -12.819], [-11.235, 4.79, -12.812], [-16.443, 1.165, -12.389], [-8.538, 3.688, -12.12], [-6.061, 5.153, -11.72], [-16.484, 4.312, -11.976], [-13.803, 6.155, -11.774], [-3.632, 0.694, -11.657], [-1.126, 2.461, -11.783], [-11.412, 1.534, -11.438], [-2.069, 4.85, -10.901], [-5.028, 2.919, -10.818], [-12.537, 3.93, -10.645], [-7.512, 0.686, -10.241], [-14.581, 2.41, -10.037], [-17.169, 2.629, -10.016], [-9.995, 5.524, -9.963], [-15.803, 5.91, -9.686], [-0.49, 5.978, -8.45], [-4.674, 5.8, -9.135], [-2.354, 1.568, -9.038], [-12.931, 0.496, -8.551], [-10.397, 1.864, -8.688], [-13.34, 4.878, -6.746], [-14.793, 2.427, -7.068], [-8.951, 5.033, -6.902], [-11.112, 3.54, -6.516], [-4.567, 4.716, -6.725], [-6.93, 3.563, -6.403], [0.072, 4.44, -6.507], [-2.288, 3.314, -6.702], [-13.502, 6.213, -4.5], [-15.753, 1.58, -4.5], [-9.002, 6.213, -4.5], [-11.252, 1.58, -4.5], [-4.501, 6.213, -4.5], [-6.751, 1.58, -4.5], [0.0, 6.213, -4.5], [-2.25, 1.58, -4.5], [-13.502, 4.744, -2.25], [-15.753, 3.273, -2.25], [-9.002, 4.744, -2.25], [-11.252, 3.273, -2.25], [-4.501, 4.744, -2.25], [-6.751, 3.273, -2.25], [0.0, 4.744, -2.25], [-2.25, 3.273, -2.25], [-13.502, 6.213, 0.0], [-15.753, 1.58, 0.0], [-9.002, 6.213, 0.0], [-11.252, 1.58, 0.0], [-4.501, 6.213, 0.0], [-6.751, 1.58, 0.0], [0.0, 6.213, 0.0], [-2.25, 1.58, 0.0], [-13.502, 4.744, 2.25], [-15.753, 3.273, 2.25], [-9.002, 4.744, 2.25], [-11.252, 3.273, 2.25], [-4.501, 4.744, 2.25], [-6.751, 3.273, 2.25], [0.0, 4.744, 2.25], [-2.25, 3.273, 2.25], [-13.502, 6.213, 4.5], [-15.753, 1.58, 4.5], [-9.002, 6.213, 4.5], [-11.252, 1.58, 4.5], [-4.501, 6.213, 4.5], [-6.751, 1.58, 4.5], [0.0, 6.213, 4.5], [-2.25, 1.58, 4.5], [-13.379, 4.858, 6.854], [-15.647, 3.515, 6.645], [-8.936, 4.561, 6.643], [-11.298, 3.256, 6.781], [-4.683, 4.764, 6.678], [-6.704, 3.031, 6.976], [-0.115, 4.57, 6.564], [-2.494, 3.315, 6.715], [-15.712, 1.223, 8.239], [-0.272, 0.134, 8.338], [-8.886, 6.188, 8.644], [-2.361, 1.801, 9.116], [-4.527, 5.977, 9.164], [-10.84, 1.77, 9.22], [-13.374, 6.103, 9.412], [-6.845, 1.556, 9.603], [-3.454, 4.103, 10.763], [-16.169, 1.513, 10.872], [-10.194, 5.037, 11.055], [-0.567, 5.798, 11.164], [-13.36, 3.166, 11.174], [-9.151, 2.592, 11.703], [-11.918, 0.874, 11.887], [-1.64, 1.89, 12.062], [-14.405, 5.457, 12.233], [-6.666, 4.368, 12.189], [-3.856, 0.447, 12.59], [-17.121, 3.655, 12.456], [-6.651, 1.24, 12.813], [-11.736, 4.1, 13.128], [-8.99, 5.955, 13.249], [-1.924, 4.85, 13.333], [-14.561, 2.126, 13.264], [-17.143, 0.356, 13.371], [-4.372, 2.967, 13.476], [-10.444, 1.852, 14.531], [-12.997, 0.023, 14.778], [-7.844, 3.49, 14.822], [-0.335, 2.758, 14.968], [-5.321, 5.575, 14.754], [-15.647, 4.55, 15.003], [-2.754, 1.017, 15.103], [-7.94, 0.399, 15.938], [-5.391, 2.22, 16.1], [-10.418, 4.933, 15.882], [-15.668, 1.294, 15.926], [-13.02, 3.15, 15.834], [-0.292, 5.798, 16.0], [-2.94, 4.055, 16.008], [-6.621, 4.572, 17.685], [-4.106, -0.04, 17.735], [-9.151, 2.718, 17.622], [-14.307, 5.451, 17.636], [-11.715, 0.927, 17.605], [-16.933, 3.574, 17.718], [-1.521, 1.782, 17.757], [-9.19, 5.884, 18.714], [-6.644, 1.411, 18.822], [-11.737, 4.039, 18.625], [-16.928, 0.388, 18.736], [-14.312, 2.241, 18.644], [-1.514, 4.92, 18.739], [-4.098, 3.099, 18.804], [-7.902, 3.664, 20.509], [-5.368, 5.417, 20.422], [-10.436, 1.843, 20.43], [-15.623, 4.439, 20.425], [-13.067, -0.041, 20.332], [-0.274, 2.654, 20.506], [-2.826, 0.829, 20.501]]}}, {"contact_face": "(10-11)", "contact_strains_percent": [6.5, -3.2], "area_angstrom2": 113.9, "formula": "Cd44Hf70Se26Te22", "electron_barrier_eV": -0.07, "hole_barrier_eV": 1.16, "interface_energy_J_per_m2": -0.01, "rough_electron_barriers_at_the_semiconductors_upper_and_lower_faces_from_the_field_in_its_middle_eV": [-0.18, 0.04], "k_mesh": [4, 2, 1], "largest_force_eV_per_angstrom": 0.058, "relaxation_settled": true, "thickest_mixed_layer_angstrom": 0.9, "contact_atoms": 70, "contact_atoms_over_3.6_angstrom_from_the_semiconductors": 39, "structure_from_the_learned_potential": {"lattice_angstrom": [[0.0, 6.324, 0.0], [-18.003, 0.0, 0.0], [-7.175, -2.121, 39.058]], "species": ["Hf", "Hf", "Hf", "Hf", "Hf", "Hf", "Hf", "Hf", "Hf", "Hf", "Hf", "Hf", "Se", "Hf", "Hf", "Hf", "Hf", "Hf", "Hf", "Cd", "Hf", "Hf", "Hf", "Hf", "Se", "Se", "Se", "Se", "Te", "Cd", "Cd", "Cd", "Cd", "Te", "Te", "Te", "Te", "Cd", "Cd", "Cd", "Se", "Cd", "Se", "Cd", "Se", "Cd", "Se", "Cd", "Cd", "Te", "Cd", "Te", "Cd", "Te", "Cd", "Te", "Se", "Cd", "Se", "Cd", "Se", "Cd", "Se", "Cd", "Cd", "Te", "Cd", "Te", "Cd", "Te", "Cd", "Te", "Se", "Cd", "Se", "Cd", "Se", "Cd", "Se", "Cd", "Cd", "Te", "Cd", "Te", "Cd", "Te", "Cd", "Te", "Se", "Cd", "Se", "Cd", "Se", "Cd", "Se", "Cd", "Cd", "Cd", "Te", "Cd", "Te", "Cd", "Te", "Te", "Cd", "Cd", "Te", "Cd", "Cd", "Se", "Se", "Se", "Se", "Se", "Hf", "Hf", "Hf", "Hf", "Hf", "Hf", "Hf", "Hf", "Hf", "Hf", "Hf", "Hf", "Hf", "Hf", "Hf", "Hf", "Hf", "Hf", "Hf", "Hf", "Hf", "Hf", "Hf", "Hf", "Hf", "Hf", "Hf", "Hf", "Hf", "Hf", "Hf", "Hf", "Hf", "Hf", "Hf", "Hf", "Hf", "Hf", "Hf", "Hf", "Hf", "Hf", "Hf", "Hf", "Hf", "Hf", "Hf", "Hf"], "cartesian_positions_angstrom": [[-10.15, 1.12, -16.008], [-7.231, 2.279, -15.931], [-4.184, 3.367, -15.859], [-1.032, 4.312, -15.886], [-13.087, 6.242, -16.046], [-15.979, 5.288, -15.906], [-15.33, 2.151, -15.765], [-12.254, 3.404, -15.754], [-9.397, 4.541, -15.619], [-6.436, 5.454, -15.416], [-3.329, 0.101, -15.353], [-0.206, 1.026, -15.382], [-13.27, 1.493, -13.895], [-2.3, 2.659, -13.682], [-17.067, 3.593, -13.668], [-5.486, 1.671, -13.634], [-14.167, 3.988, -13.66], [-8.364, 0.505, -13.557], [-11.29, 5.651, -13.431], [-10.564, 2.565, -13.329], [-7.802, 3.722, -13.216], [-15.78, 0.428, -13.149], [-4.722, 4.637, -13.011], [-1.332, 5.525, -12.983], [-0.183, 1.542, -12.503], [-3.475, 0.58, -12.415], [-9.313, 5.262, -11.546], [-17.231, 5.049, -11.35], [-13.446, 5.42, -11.369], [-15.336, 2.847, -11.18], [-2.898, 3.578, -10.833], [-5.963, 3.134, -10.841], [-4.648, 5.557, -9.363], [-11.26, 1.939, -9.354], [-2.477, 1.443, -9.003], [-15.715, 1.619, -8.764], [-6.633, 1.323, -8.887], [-9.194, 0.131, -8.911], [-0.054, 0.085, -8.857], [-13.26, 0.199, -8.564], [-13.42, 4.709, -6.69], [-15.782, 3.442, -6.621], [-8.972, 4.778, -6.817], [-11.127, 3.174, -6.836], [-4.5, 4.724, -6.754], [-6.714, 3.253, -6.756], [-0.084, 4.748, -6.774], [-2.336, 3.19, -6.772], [-13.502, 6.213, -4.5], [-15.753, 1.58, -4.5], [-9.002, 6.213, -4.5], [-11.252, 1.58, -4.5], [-4.501, 6.213, -4.5], [-6.751, 1.58, -4.5], [0.0, 6.213, -4.5], [-2.25, 1.58, -4.5], [-13.502, 4.744, -2.25], [-15.753, 3.273, -2.25], [-9.002, 4.744, -2.25], [-11.252, 3.273, -2.25], [-4.501, 4.744, -2.25], [-6.751, 3.273, -2.25], [0.0, 4.744, -2.25], [-2.25, 3.273, -2.25], [-13.502, 6.213, 0.0], [-15.753, 1.58, 0.0], [-9.002, 6.213, 0.0], [-11.252, 1.58, 0.0], [-4.501, 6.213, 0.0], [-6.751, 1.58, 0.0], [0.0, 6.213, 0.0], [-2.25, 1.58, 0.0], [-13.502, 4.744, 2.25], [-15.753, 3.273, 2.25], [-9.002, 4.744, 2.25], [-11.252, 3.273, 2.25], [-4.501, 4.744, 2.25], [-6.751, 3.273, 2.25], [0.0, 4.744, 2.25], [-2.25, 3.273, 2.25], [-13.502, 6.213, 4.5], [-15.753, 1.58, 4.5], [-9.002, 6.213, 4.5], [-11.252, 1.58, 4.5], [-4.501, 6.213, 4.5], [-6.751, 1.58, 4.5], [0.0, 6.213, 4.5], [-2.25, 1.58, 4.5], [-13.488, 4.886, 6.803], [-15.662, 3.342, 6.691], [-8.984, 4.546, 6.589], [-11.382, 3.272, 6.743], [-4.533, 4.7, 6.763], [-6.672, 3.105, 6.86], [0.004, 4.698, 6.743], [-2.274, 3.246, 6.786], [-9.011, 0.199, 8.207], [-17.866, 0.131, 8.702], [-2.382, 1.376, 8.951], [-4.771, 6.089, 9.021], [-15.686, 1.818, 9.064], [-13.497, 6.186, 9.26], [-11.146, 1.711, 9.083], [-6.882, 1.602, 9.262], [-9.414, 2.906, 11.147], [-13.987, 4.529, 11.385], [-5.185, 4.226, 11.297], [-1.549, 2.273, 11.435], [-16.576, 2.932, 11.521], [-17.68, 5.891, 11.677], [-12.786, 2.021, 12.148], [-11.111, 5.254, 12.158], [-4.708, 1.136, 12.712], [-8.018, 0.097, 12.758], [-6.933, 2.429, 13.126], [-10.276, 1.158, 13.583], [-15.802, 5.326, 13.619], [-0.657, 4.25, 13.543], [-3.516, 3.395, 13.516], [-13.095, 0.033, 13.817], [-17.92, 1.295, 13.862], [-9.14, 4.319, 13.906], [-14.92, 2.431, 13.978], [-5.91, 5.352, 13.9], [-12.032, 3.552, 14.154], [-2.797, 0.076, 14.049], [-7.931, 0.528, 15.705], [-4.925, 1.574, 15.654], [-16.874, 3.524, 15.946], [-1.844, 2.494, 15.885], [-13.951, 4.58, 16.084], [-10.894, 5.729, 16.088], [-7.163, 3.636, 16.142], [-16.018, 0.522, 16.24], [-10.136, 2.589, 16.334], [-0.948, 5.738, 16.229], [-13.098, 1.587, 16.427], [-4.06, 4.666, 16.225], [-8.992, 4.911, 18.388], [-6.022, 5.975, 18.178], [-12.01, 3.841, 18.448], [-15.042, 2.729, 18.419], [-18.01, 1.659, 18.286], [-3.008, 0.65, 18.172], [-8.246, 1.738, 18.668], [-5.258, 2.786, 18.57], [-11.235, 0.703, 18.855], [-14.22, 6.013, 18.804], [-17.184, 4.947, 18.671], [-2.194, 3.855, 18.624], [-10.11, 3.051, 20.806], [-7.093, 4.078, 20.735], [-13.173, 2.001, 20.793], [-16.199, 0.886, 20.729], [-1.177, -0.215, 20.647], [-4.133, 5.07, 20.585], [-9.354, -0.163, 21.254], [-6.362, 0.894, 21.006], [-12.356, 5.166, 21.25], [-15.375, 4.166, 21.113], [-0.345, 3.064, 20.97], [-3.36, 1.945, 20.964]]}, "structure_relaxed_in_r2scan": {"lattice_angstrom": [[0.0, 6.324, 0.0], [-18.003, 0.0, 0.0], [-7.178, -2.039, 39.066]], "species": ["Hf", "Hf", "Hf", "Hf", "Hf", "Hf", "Hf", "Hf", "Hf", "Hf", "Hf", "Hf", "Se", "Hf", "Hf", "Hf", "Hf", "Hf", "Hf", "Cd", "Hf", "Hf", "Hf", "Hf", "Se", "Se", "Se", "Se", "Te", "Cd", "Cd", "Cd", "Cd", "Te", "Te", "Te", "Te", "Cd", "Cd", "Cd", "Se", "Cd", "Se", "Cd", "Se", "Cd", "Se", "Cd", "Cd", "Te", "Cd", "Te", "Cd", "Te", "Cd", "Te", "Se", "Cd", "Se", "Cd", "Se", "Cd", "Se", "Cd", "Cd", "Te", "Cd", "Te", "Cd", "Te", "Cd", "Te", "Se", "Cd", "Se", "Cd", "Se", "Cd", "Se", "Cd", "Cd", "Te", "Cd", "Te", "Cd", "Te", "Cd", "Te", "Se", "Cd", "Se", "Cd", "Se", "Cd", "Se", "Cd", "Cd", "Cd", "Te", "Cd", "Te", "Cd", "Te", "Te", "Cd", "Cd", "Te", "Cd", "Cd", "Se", "Se", "Se", "Se", "Se", "Hf", "Hf", "Hf", "Hf", "Hf", "Hf", "Hf", "Hf", "Hf", "Hf", "Hf", "Hf", "Hf", "Hf", "Hf", "Hf", "Hf", "Hf", "Hf", "Hf", "Hf", "Hf", "Hf", "Hf", "Hf", "Hf", "Hf", "Hf", "Hf", "Hf", "Hf", "Hf", "Hf", "Hf", "Hf", "Hf", "Hf", "Hf", "Hf", "Hf", "Hf", "Hf", "Hf", "Hf", "Hf", "Hf", "Hf", "Hf"], "cartesian_positions_angstrom": [[-10.125, 1.184, -16.03], [-7.24, 2.26, -15.918], [-4.199, 3.361, -15.851], [-1.021, 4.287, -15.904], [-13.116, 6.272, -16.098], [-15.956, 5.259, -15.909], [-15.314, 2.166, -15.814], [-12.267, 3.477, -15.775], [-9.379, 4.574, -15.628], [-6.423, 5.459, -15.438], [-3.3, 0.081, -15.35], [-0.177, 0.991, -15.391], [-13.158, 1.498, -13.919], [-2.291, 2.613, -13.718], [-17.054, 3.571, -13.693], [-5.48, 1.679, -13.655], [-14.186, 3.929, -13.649], [-8.307, 0.556, -13.538], [-11.255, 5.669, -13.389], [-10.544, 2.561, -13.332], [-7.844, 3.76, -13.226], [-15.742, 0.451, -13.196], [-4.72, 4.643, -13.032], [-1.32, 5.524, -13.013], [-0.155, 1.525, -12.529], [-3.475, 0.547, -12.438], [-9.328, 5.26, -11.507], [-17.235, 5.046, -11.343], [-13.431, 5.422, -11.373], [-15.389, 2.85, -11.165], [-2.907, 3.573, -10.869], [-6.026, 3.124, -10.877], [-4.677, 5.502, -9.411], [-11.27, 1.93, -9.307], [-2.49, 1.431, -9.016], [-15.733, 1.59, -8.745], [-6.644, 1.326, -8.873], [-9.196, 0.121, -8.918], [-0.074, 0.051, -8.894], [-13.279, 0.188, -8.556], [-13.437, 4.7, -6.673], [-15.803, 3.442, -6.64], [-8.978, 4.78, -6.794], [-11.139, 3.194, -6.825], [-4.512, 4.733, -6.734], [-6.723, 3.26, -6.765], [-0.106, 4.745, -6.763], [-2.359, 3.183, -6.796], [-13.502, 6.213, -4.5], [-15.753, 1.58, -4.5], [-9.002, 6.213, -4.5], [-11.252, 1.58, -4.5], [-4.501, 6.213, -4.5], [-6.751, 1.58, -4.5], [0.0, 6.213, -4.5], [-2.25, 1.58, -4.5], [-13.502, 4.744, -2.25], [-15.753, 3.273, -2.25], [-9.002, 4.744, -2.25], [-11.252, 3.273, -2.25], [-4.501, 4.744, -2.25], [-6.751, 3.273, -2.25], [0.0, 4.744, -2.25], [-2.25, 3.273, -2.25], [-13.502, 6.213, 0.0], [-15.753, 1.58, 0.0], [-9.002, 6.213, 0.0], [-11.252, 1.58, 0.0], [-4.501, 6.213, 0.0], [-6.751, 1.58, 0.0], [0.0, 6.213, 0.0], [-2.25, 1.58, 0.0], [-13.502, 4.744, 2.25], [-15.753, 3.273, 2.25], [-9.002, 4.744, 2.25], [-11.252, 3.273, 2.25], [-4.501, 4.744, 2.25], [-6.751, 3.273, 2.25], [0.0, 4.744, 2.25], [-2.25, 3.273, 2.25], [-13.502, 6.213, 4.5], [-15.753, 1.58, 4.5], [-9.002, 6.213, 4.5], [-11.252, 1.58, 4.5], [-4.501, 6.213, 4.5], [-6.751, 1.58, 4.5], [0.0, 6.213, 4.5], [-2.25, 1.58, 4.5], [-13.482, 4.862, 6.767], [-15.667, 3.344, 6.708], [-8.975, 4.534, 6.566], [-11.37, 3.262, 6.774], [-4.522, 4.701, 6.765], [-6.66, 3.109, 6.876], [-0.007, 4.688, 6.726], [-2.279, 3.224, 6.813], [-9.026, 0.196, 8.171], [-17.864, 0.126, 8.691], [-2.374, 1.357, 8.97], [-4.755, 6.061, 9.061], [-15.682, 1.798, 9.049], [-13.517, 6.104, 9.266], [-11.139, 1.689, 9.1], [-6.885, 1.566, 9.236], [-9.364, 2.888, 11.15], [-13.986, 4.474, 11.406], [-5.275, 4.206, 11.299], [-1.534, 2.5, 11.376], [-16.568, 2.899, 11.54], [-17.664, 5.864, 11.698], [-12.798, 1.949, 12.146], [-11.112, 5.212, 12.13], [-4.688, 1.109, 12.7], [-8.013, 0.059, 12.745], [-6.94, 2.398, 13.12], [-10.291, 1.091, 13.563], [-15.774, 5.225, 13.663], [-0.679, 4.247, 13.59], [-3.538, 3.4, 13.489], [-13.093, 0.011, 13.89], [-17.869, 1.279, 13.842], [-9.146, 4.28, 13.943], [-14.883, 2.409, 14.004], [-5.892, 5.363, 13.942], [-12.023, 3.548, 14.119], [-2.775, 0.106, 14.083], [-7.948, 0.56, 15.663], [-4.945, 1.567, 15.652], [-16.879, 3.492, 15.95], [-1.835, 2.487, 15.884], [-13.939, 4.613, 16.112], [-10.89, 5.698, 16.092], [-7.157, 3.629, 16.134], [-16.022, 0.522, 16.234], [-10.15, 2.561, 16.319], [-0.944, 5.764, 16.242], [-13.104, 1.625, 16.426], [-4.028, 4.68, 16.221], [-9.022, 4.898, 18.378], [-6.036, 5.978, 18.152], [-12.032, 3.824, 18.454], [-15.06, 2.731, 18.41], [-18.036, 1.637, 18.281], [-3.036, 0.647, 18.148], [-8.249, 1.736, 18.654], [-5.263, 2.804, 18.561], [-11.225, 0.704, 18.876], [-14.204, 6.059, 18.832], [-17.17, 4.983, 18.717], [-2.181, 3.93, 18.625], [-10.118, 3.113, 20.806], [-7.106, 4.146, 20.717], [-13.177, 2.054, 20.804], [-16.199, 0.962, 20.74], [-1.185, -0.172, 20.668], [-4.174, 5.079, 20.546], [-9.336, -0.087, 21.256], [-6.347, 0.978, 21.007], [-12.34, 5.239, 21.259], [-15.36, 4.25, 21.126], [-0.356, 3.14, 20.984], [-3.353, 2.038, 20.976]]}}, {"contact_face": "(10-11)", "contact_strains_percent": [7.0, -3.6], "area_angstrom2": 113.9, "formula": "Cd38Hf67Se24Te20", "electron_barrier_eV": -0.4, "hole_barrier_eV": 1.5, "interface_energy_J_per_m2": 0.08, "rough_electron_barriers_at_the_semiconductors_upper_and_lower_faces_from_the_field_in_its_middle_eV": [-0.65, -0.16], "depth_of_the_deepest_atom_whose_bonding_differs_from_the_bulks_angstrom": 4.5, "k_mesh": [4, 2, 1], "largest_force_eV_per_angstrom": 0.091, "relaxation_settled": true, "thickest_mixed_layer_angstrom": 1.2, "contact_atoms": 67, "contact_atoms_over_3.6_angstrom_from_the_semiconductors": 33, "structure_from_the_learned_potential": {"lattice_angstrom": [[0.0, 6.324, 0.0], [-18.003, 0.0, 0.0], [7.861, -0.554, 35.375]], "species": ["Hf", "Hf", "Hf", "Hf", "Hf", "Hf", "Hf", "Hf", "Hf", "Hf", "Hf", "Hf", "Hf", "Hf", "Se", "Hf", "Hf", "Hf", "Hf", "Hf", "Hf", "Hf", "Hf", "Hf", "Se", "Se", "Se", "Cd", "Te", "Te", "Cd", "Te", "Cd", "Cd", "Te", "Cd", "Se", "Cd", "Se", "Cd", "Se", "Cd", "Se", "Cd", "Cd", "Te", "Cd", "Te", "Cd", "Te", "Cd", "Te", "Se", "Cd", "Se", "Cd", "Se", "Cd", "Se", "Cd", "Cd", "Te", "Cd", "Te", "Cd", "Te", "Cd", "Te", "Se", "Cd", "Se", "Cd", "Se", "Cd", "Se", "Cd", "Cd", "Te", "Cd", "Te", "Cd", "Te", "Cd", "Te", "Se", "Cd", "Se", "Cd", "Se", "Cd", "Se", "Cd", "Cd", "Te", "Cd", "Te", "Te", "Cd", "Cd", "Te", "Se", "Hf", "Hf", "Se", "Hf", "Hf", "Hf", "Cd", "Hf", "Se", "Hf", "Se", "Hf", "Hf", "Hf", "Hf", "Hf", "Hf", "Hf", "Hf", "Hf", "Hf", "Hf", "Hf", "Hf", "Hf", "Hf", "Hf", "Hf", "Hf", "Hf", "Hf", "Hf", "Hf", "Hf", "Hf", "Hf", "Hf", "Hf", "Hf", "Hf", "Hf", "Hf", "Hf", "Hf", "Hf", "Hf", "Hf", "Hf"], "cartesian_positions_angstrom": [[-6.266, 5.049, -14.352], [-12.321, 3.918, -14.244], [-0.155, 2.615, -14.457], [-0.151, 5.669, -14.18], [-5.903, 1.809, -14.17], [-12.163, 0.82, -13.928], [-15.424, 0.828, -14.047], [-3.327, 6.492, -14.067], [-15.415, 3.88, -14.066], [-9.056, 1.919, -13.961], [-3.268, 3.428, -13.893], [-9.532, 5.142, -13.729], [-7.428, 3.44, -12.124], [-14.111, 5.419, -11.981], [-1.514, 1.764, -12.295], [-4.812, 4.898, -11.798], [-10.738, 2.906, -11.732], [-17.074, 0.712, -11.576], [-1.931, 5.428, -11.65], [-17.171, 3.93, -11.67], [-7.227, 0.39, -11.645], [-13.949, 2.157, -11.67], [-4.19, 1.568, -11.426], [-11.341, 6.292, -11.129], [-9.125, 4.933, -10.837], [-12.597, 4.047, -10.232], [-15.783, 5.397, -9.974], [-3.085, 3.8, -9.549], [-6.208, 2.814, -9.692], [-16.168, 2.277, -9.406], [-0.515, 5.141, -9.097], [-10.358, 1.642, -8.992], [-5.355, 6.09, -9.025], [-13.443, 0.505, -9.004], [-2.642, 1.053, -8.865], [-8.075, 0.029, -8.414], [-13.482, 4.954, -6.855], [-15.643, 3.369, -6.687], [-8.987, 4.626, -6.622], [-11.366, 3.292, -6.781], [-4.518, 4.715, -6.734], [-6.725, 3.223, -6.733], [-0.001, 4.627, -6.597], [-2.254, 3.172, -6.744], [-13.502, 6.213, -4.5], [-15.753, 1.58, -4.5], [-9.002, 6.213, -4.5], [-11.252, 1.58, -4.5], [-4.501, 6.213, -4.5], [-6.751, 1.58, -4.5], [0.0, 6.213, -4.5], [-2.25, 1.58, -4.5], [-13.502, 4.744, -2.25], [-15.753, 3.273, -2.25], [-9.002, 4.744, -2.25], [-11.252, 3.273, -2.25], [-4.501, 4.744, -2.25], [-6.751, 3.273, -2.25], [0.0, 4.744, -2.25], [-2.25, 3.273, -2.25], [-13.502, 6.213, 0.0], [-15.753, 1.58, 0.0], [-9.002, 6.213, 0.0], [-11.252, 1.58, 0.0], [-4.501, 6.213, 0.0], [-6.751, 1.58, 0.0], [0.0, 6.213, 0.0], [-2.25, 1.58, 0.0], [-13.502, 4.744, 2.25], [-15.753, 3.273, 2.25], [-9.002, 4.744, 2.25], [-11.252, 3.273, 2.25], [-4.501, 4.744, 2.25], [-6.751, 3.273, 2.25], [0.0, 4.744, 2.25], [-2.25, 3.273, 2.25], [-13.502, 6.213, 4.5], [-15.753, 1.58, 4.5], [-9.002, 6.213, 4.5], [-11.252, 1.58, 4.5], [-4.501, 6.213, 4.5], [-6.751, 1.58, 4.5], [0.0, 6.213, 4.5], [-2.25, 1.58, 4.5], [-13.554, 4.684, 6.662], [-15.851, 3.215, 6.761], [-9.001, 4.847, 6.742], [-11.195, 3.403, 6.573], [-4.498, 4.754, 6.776], [-6.77, 3.279, 6.75], [-0.062, 4.668, 6.8], [-2.317, 3.2, 6.707], [-13.335, 6.354, 8.611], [-11.341, 2.047, 9.079], [-3.336, 5.035, 9.191], [-3.14, 1.733, 9.238], [-15.481, 1.72, 9.217], [-9.154, 5.669, 9.279], [-0.326, 5.49, 9.348], [-6.959, 3.086, 9.651], [-12.678, 5.075, 10.93], [-5.086, 1.566, 11.406], [-13.52, 2.609, 11.258], [-0.3, 2.394, 11.51], [-10.504, 3.594, 11.467], [-16.638, 0.43, 11.526], [-1.952, 0.16, 11.612], [-10.52, 0.509, 11.571], [-2.681, 3.388, 11.722], [-4.751, 5.258, 12.008], [-7.703, 5.089, 11.856], [-15.705, 4.383, 12.052], [-7.921, 1.992, 12.124], [-0.174, 4.496, 13.439], [-5.871, 3.423, 13.815], [-12.2, 5.283, 13.666], [-11.981, 2.249, 13.827], [-0.16, 1.226, 13.986], [-6.18, 0.343, 13.97], [-15.135, 2.645, 14.057], [-3.309, 1.797, 14.222], [-9.247, 3.757, 14.211], [-3.114, 4.979, 14.289], [-15.405, 5.98, 14.258], [-9.344, 0.462, 14.267], [-13.442, 0.894, 16.164], [-13.555, 4.067, 16.172], [-1.442, 3.099, 16.281], [-7.462, 1.974, 16.234], [-1.487, 6.315, 16.398], [-7.46, 5.141, 16.28], [-16.648, 1.338, 16.627], [-16.743, 4.468, 16.479], [-4.645, 3.41, 16.649], [-10.661, 2.265, 16.619], [-4.654, 6.56, 16.653], [-10.748, 5.409, 16.512], [-14.844, 2.649, 18.669], [-14.883, 5.785, 18.562], [-2.909, 4.839, 18.782], [-8.932, 3.666, 18.605], [-2.885, 1.663, 18.801], [-8.902, 0.452, 18.612], [-0.077, 3.009, 19.053], [-0.058, 6.18, 19.029], [-6.098, 5.035, 19.038], [-12.108, 4.019, 18.952], [-6.056, 1.85, 18.995], [-12.124, 0.832, 18.871]]}, "structure_relaxed_in_r2scan": {"lattice_angstrom": [[0.0, 6.324, 0.0], [-18.003, 0.0, 0.0], [7.909, -0.534, 35.382]], "species": ["Hf", "Hf", "Hf", "Hf", "Hf", "Hf", "Hf", "Hf", "Hf", "Hf", "Hf", "Hf", "Hf", "Hf", "Se", "Hf", "Hf", "Hf", "Hf", "Hf", "Hf", "Hf", "Hf", "Hf", "Se", "Se", "Se", "Cd", "Te", "Te", "Cd", "Te", "Cd", "Cd", "Te", "Cd", "Se", "Cd", "Se", "Cd", "Se", "Cd", "Se", "Cd", "Cd", "Te", "Cd", "Te", "Cd", "Te", "Cd", "Te", "Se", "Cd", "Se", "Cd", "Se", "Cd", "Se", "Cd", "Cd", "Te", "Cd", "Te", "Cd", "Te", "Cd", "Te", "Se", "Cd", "Se", "Cd", "Se", "Cd", "Se", "Cd", "Cd", "Te", "Cd", "Te", "Cd", "Te", "Cd", "Te", "Se", "Cd", "Se", "Cd", "Se", "Cd", "Se", "Cd", "Cd", "Te", "Cd", "Te", "Te", "Cd", "Cd", "Te", "Se", "Hf", "Hf", "Se", "Hf", "Hf", "Hf", "Cd", "Hf", "Se", "Hf", "Se", "Hf", "Hf", "Hf", "Hf", "Hf", "Hf", "Hf", "Hf", "Hf", "Hf", "Hf", "Hf", "Hf", "Hf", "Hf", "Hf", "Hf", "Hf", "Hf", "Hf", "Hf", "Hf", "Hf", "Hf", "Hf", "Hf", "Hf", "Hf", "Hf", "Hf", "Hf", "Hf", "Hf", "Hf", "Hf", "Hf", "Hf"], "cartesian_positions_angstrom": [[-6.219, 5.026, -14.369], [-12.291, 3.932, -14.246], [-0.172, 2.629, -14.434], [-0.188, 5.674, -14.167], [-5.909, 1.75, -14.183], [-12.199, 0.829, -13.975], [-15.405, 0.838, -14.102], [-3.338, 6.458, -14.051], [-15.408, 3.914, -14.072], [-9.11, 1.951, -14.006], [-3.3, 3.414, -13.924], [-9.465, 5.142, -13.779], [-7.411, 3.42, -12.178], [-14.098, 5.507, -11.978], [-1.521, 1.624, -12.37], [-4.796, 4.87, -11.793], [-10.756, 2.903, -11.779], [-17.027, 0.812, -11.614], [-1.92, 5.356, -11.623], [-17.117, 3.996, -11.667], [-7.26, 0.402, -11.588], [-13.947, 2.227, -11.797], [-4.223, 1.616, -11.451], [-11.293, 6.256, -11.201], [-9.106, 4.88, -10.866], [-12.592, 4.053, -10.21], [-15.788, 5.472, -9.964], [-3.14, 3.8, -9.511], [-6.273, 2.797, -9.686], [-16.25, 2.316, -9.37], [-0.487, 5.047, -9.085], [-10.436, 1.582, -8.969], [-5.379, 6.101, -9.083], [-13.436, 0.553, -9.116], [-2.65, 1.02, -8.907], [-8.088, 0.021, -8.43], [-13.472, 4.96, -6.826], [-15.614, 3.392, -6.708], [-8.997, 4.623, -6.593], [-11.365, 3.32, -6.808], [-4.486, 4.704, -6.71], [-6.706, 3.271, -6.741], [0.013, 4.602, -6.545], [-2.23, 3.13, -6.784], [-13.502, 6.213, -4.5], [-15.753, 1.58, -4.5], [-9.002, 6.213, -4.5], [-11.252, 1.58, -4.5], [-4.501, 6.213, -4.5], [-6.751, 1.58, -4.5], [0.0, 6.213, -4.5], [-2.25, 1.58, -4.5], [-13.502, 4.744, -2.25], [-15.753, 3.273, -2.25], [-9.002, 4.744, -2.25], [-11.252, 3.273, -2.25], [-4.501, 4.744, -2.25], [-6.751, 3.273, -2.25], [0.0, 4.744, -2.25], [-2.25, 3.273, -2.25], [-13.502, 6.213, 0.0], [-15.753, 1.58, 0.0], [-9.002, 6.213, 0.0], [-11.252, 1.58, 0.0], [-4.501, 6.213, 0.0], [-6.751, 1.58, 0.0], [0.0, 6.213, 0.0], [-2.25, 1.58, 0.0], [-13.502, 4.744, 2.25], [-15.753, 3.273, 2.25], [-9.002, 4.744, 2.25], [-11.252, 3.273, 2.25], [-4.501, 4.744, 2.25], [-6.751, 3.273, 2.25], [0.0, 4.744, 2.25], [-2.25, 3.273, 2.25], [-13.502, 6.213, 4.5], [-15.753, 1.58, 4.5], [-9.002, 6.213, 4.5], [-11.252, 1.58, 4.5], [-4.501, 6.213, 4.5], [-6.751, 1.58, 4.5], [0.0, 6.213, 4.5], [-2.25, 1.58, 4.5], [-13.547, 4.665, 6.633], [-15.841, 3.22, 6.788], [-9.003, 4.814, 6.694], [-11.203, 3.364, 6.641], [-4.493, 4.779, 6.76], [-6.75, 3.281, 6.765], [-0.067, 4.666, 6.751], [-2.34, 3.193, 6.739], [-13.366, 6.324, 8.607], [-11.307, 1.921, 9.064], [-3.313, 4.996, 9.214], [-3.098, 1.728, 9.229], [-15.497, 1.683, 9.2], [-9.18, 5.537, 9.268], [-0.309, 5.68, 9.234], [-6.879, 3.05, 9.614], [-12.707, 5.055, 10.94], [-5.086, 1.569, 11.408], [-13.624, 2.627, 11.323], [-0.313, 2.459, 11.548], [-10.57, 3.46, 11.435], [-16.728, 0.412, 11.534], [-1.954, 0.165, 11.55], [-10.42, 0.374, 11.647], [-2.766, 3.39, 11.734], [-4.751, 5.276, 12.036], [-7.688, 5.024, 11.788], [-15.74, 4.399, 12.088], [-7.917, 2.018, 12.104], [-0.244, 4.538, 13.459], [-5.873, 3.399, 13.807], [-12.201, 5.26, 13.701], [-12.024, 2.209, 13.823], [-0.228, 1.221, 13.978], [-6.212, 0.324, 13.975], [-15.137, 2.651, 14.118], [-3.333, 1.817, 14.296], [-9.287, 3.804, 14.21], [-3.141, 4.997, 14.329], [-15.466, 6.024, 14.262], [-9.365, 0.528, 14.321], [-13.417, 0.826, 16.161], [-13.528, 4.036, 16.195], [-1.475, 3.105, 16.325], [-7.463, 2.008, 16.229], [-1.422, 6.3, 16.382], [-7.493, 5.182, 16.293], [-16.642, 1.375, 16.627], [-16.734, 4.471, 16.534], [-4.636, 3.432, 16.677], [-10.631, 2.267, 16.628], [-4.65, 6.577, 16.659], [-10.756, 5.396, 16.521], [-14.81, 2.632, 18.666], [-14.854, 5.78, 18.578], [-2.875, 4.844, 18.768], [-8.888, 3.675, 18.599], [-2.877, 1.689, 18.753], [-8.887, 0.467, 18.571], [-0.014, 2.983, 19.066], [-0.042, 6.176, 19.064], [-6.049, 5.072, 19.059], [-12.077, 4.041, 18.915], [-6.012, 1.881, 19.013], [-12.123, 0.874, 18.879]]}}], "notes_on_the_results": {"notes": ["in cells 1, 2 and 4 the two interfaces together are rich in the semiconductor's anions, as the search could choose among a face's endings and add atoms; a real contact with fewer to draw on could have another barrier", "at electron barriers under 0.14 eV the Fermi level is inside r²SCAN's own conduction band, whose electrons may hold the barrier up", "in 1 of its 4 cells the two crystals have mixed, so the interface isn't abrupt: the barrier there is that of the mixed layer found, and not of the contact's own crystal and face, and the interface energy includes the heat of that reaction, as far as this thin cell and short search let it go", "the search could add or remove atoms at the chemical potentials given, as if from a reservoir, and the interface energy includes what that gained; had the two crystals been their only source, with pure elements left over or the alloy's proportions shifted, the same cells would give 0.22 J/m², or less if those elements reacted in turn"]}, "run_times": ["structure search with the learned potential PET-MAD, 4 runs (149 to 162 atoms): 965 to 1,173 s each on 16 vCPUs (AMD EPYC).", "r²SCAN relaxation in our DFT code, 2 runs (157 to 162 atoms): 332 to 616 s each on 60 vCPUs (Intel Xeon).", "r²SCAN single point in our DFT code (157 atoms): 761 s on 60 vCPUs (AMD EPYC).", "r²SCAN relaxation in our DFT code, 2 runs (149 to 152 atoms): 964 to 1,841 s each on 16 vCPUs (Intel Xeon).", "r²SCAN single point in our DFT code, 3 runs (149 to 162 atoms): 281 to 393 s each on 60 vCPUs (AMD EPYC, Intel Xeon)."]}